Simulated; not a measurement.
{"material": "Zr₂Co on GaN(10-10)", "family": "contacts to nitride semiconductors", "design": {"semiconductor": "GaN", "face": "(10-10)", "contact": "Zr2Co"}, "method": "Our DFT code. The contact is strained by up to 7% to fit the semiconductor's face, in up to eight orientations. For each, the learned potential PET-MAD searches where the two crystals end and how their outer atoms lie. Cells are ranked by its interface energy plus its energy for straining 1 nm of the contact. The lowest four, of those within 0.4 J/m² of the lowest, are relaxed in r²SCAN with PAW at 480 eV. Each alternates semiconductor and contact, with no vacuum and two interfaces, which are searched separately. Unless the face is polar, its barrier is the mean of the two. The electrostatic potential in the semiconductor's middle places the bulk's HSE06 band edges against r²SCAN's Fermi level, and the result is the mean over the cells. A cell's k-mesh is shifted to leave out the zone's centre and its other high-symmetry points, so that r²SCAN's narrow gap holds the Fermi level back less. VASP supplied the edges' small steps from the k-mesh to the true extrema, and the valence edge's rise by spin–orbit coupling.", "check_against_measurements": {"summary": "This method failed its comparison with measurements on such contacts. Against published electron barriers of 13 contacts on GaN and AlN, it was 1.16 eV off (root mean square), though studies of n-type and p-type layers differ by more than that among themselves. Within one study, the difference between two contacts was 1.00 eV off, which is worse than the 0.42 eV of predicting none. AlGaN₂, BN, most compounds and interface energies are unchecked. That comparison came before the search was made to favour stoichiometric faces, and a rerun of most of its cases was still worse than predicting none. The calculated gaps of GaN and AlN are 3.15 and 5.61 eV, against a measured 3.43 (Liu et al., MRS Proceedings) and 6.02 (Physical Review B 82, 075208, 2010). So these values are this method's, and aren't known to be a real contact's.", "properties": {}}, "no_result": "2 of its 2 cells gave no result, as their electrons didn't reach self-consistency, their distances or energies were impossible, or their runs were lost.", "run_times": ["structure search with the learned potential PET-MAD, 3 runs (88 to 184 atoms): 413 to 889 s each on 16 vCPUs (AMD EPYC).", "r²SCAN relaxation in our DFT code (88 atoms): 8,679 s on 16 vCPUs (AMD EPYC).", "a step, with no result: 7,832 s on 16 vCPUs (AMD EPYC).", "r²SCAN relaxation in our DFT code, with no result: 7,696 s on 16 vCPUs (AMD EPYC)."]}